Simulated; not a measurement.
{"material": "amorphous C₄₃Si₃₁H₂₆ at 1.889 g/cm³", "nominal_atomic_percent": {"C": 43.0, "H": 26.0, "Si": 31.0}, "how_its_cells_were_made": "Learned potentials (NEPs) cooled 6 melts of about 123 atoms (starting temperature 3200 to 3900 K) at 7 to 8.5 K/ps, at the stated density. Of several coolings of each, the amorphous one of lowest energy was annealed by the learned potential PET-MAD. The amorphous ones were 6 from the NEP fitted to PBEsol. VASP, in r²SCAN+rVV10 without spin, then relaxed each glass's atoms at 0 K. Springs hindered gas molecules from forming while it was hot. The density is an input. So fast a quench leaves far more dangling bonds than a real film has, and the composition may really crystallise or unmix.", "cell": "Number 6 of 6. One cell's values scatter about the glass's.", "atoms_in_the_cell": {"C": 53, "H": 32, "Si": 38}, "structure": {"method": "A learned potential's quench, last relaxed in r²SCAN+rVV10 by our DFT code.", "cubic_cell_side_angstrom": 11.513, "positions_angstrom": {"C": [[0.01, 2.39, 4.35], [3.79, 2.7, 5.28], [0.13, 1.87, 1.28], [1.47, 2.09, 9.92], [4.82, 9.81, 2.32], [10.71, 11.39, 7.01], [3.58, 6.82, 1.86], [5.46, 4.45, 3.44], [7.63, 5.37, 5.73], [0.75, 7.9, 9.88], [5.8, 7.74, 0.7], [6.69, 2.21, 5.59], [1.0, 9.62, 5.89], [10.89, 8.09, 2.51], [8.29, 4.72, 8.75], [10.28, 1.4, 6.99], [3.11, 3.36, 1.52], [0.42, 7.51, 1.48], [7.43, 0.69, 7.46], [0.94, 3.18, 3.74], [6.62, 1.88, 8.1], [6.34, 10.47, 4.88], [1.51, 6.38, 4.11], [4.61, 1.36, 11.29], [0.07, 11.2, 3.66], [6.08, 7.46, 4.1], [4.31, 0.55, 10.23], [6.33, 2.94, 6.94], [3.91, 7.28, 9.68], [1.03, 4.49, 0.32], [2.51, 0.35, 1.67], [4.53, 0.2, 7.04], [3.79, 8.55, 5.68], [0.09, 10.28, 0.7], [3.78, 2.99, 8.38], [3.24, 11.27, 4.53], [9.56, 9.07, 5.02], [1.42, 0.56, 10.27], [9.01, 0.42, 4.53], [10.29, 1.89, 1.64], [5.41, 5.73, 7.74], [2.68, 5.52, 4.38], [5.75, 8.89, 7.42], [2.57, 9.86, 8.42], [3.46, 4.03, 9.53], [5.24, 1.31, 2.88], [1.2, 3.78, 6.71], [1.99, 9.29, 2.98], [2.37, 6.5, 7.51], [2.85, 9.31, 11.5], [0.46, 6.52, 5.03], [4.82, 5.47, 6.28], [1.69, 1.11, 6.84]], "H": [[6.55, 8.45, 0.34], [6.13, 6.72, 0.45], [9.79, 2.83, 1.89], [0.06, 4.64, 11.34], [8.3, 4.63, 5.26], [7.87, 4.42, 9.71], [5.56, 10.11, 1.57], [9.28, 8.81, 6.06], [0.9, 8.67, 6.44], [7.13, 7.58, 3.81], [5.31, 2.18, 11.07], [6.58, 9.49, 7.81], [0.44, 2.43, 10.08], [11.46, 8.36, 9.28], [0.55, 0.11, 9.76], [6.22, 4.45, 2.64], [8.7, 5.72, 8.86], [8.18, 6.31, 5.84], [7.18, 2.32, 8.93], [0.44, 6.87, 10.06], [9.98, 10.78, 7.56], [8.11, 9.92, 2.77], [7.82, 11.49, 8.19], [1.5, 5.46, 0.53], [10.08, 1.75, 8.01], [9.63, 1.13, 1.19], [6.21, 1.28, 2.36], [9.13, 4.05, 8.52], [11.1, 5.94, 7.64], [9.88, 8.2, 2.1], [6.69, 7.41, 9.52], [0.04, 6.58, 1.06]], "Si": [[2.32, 7.96, 8.81], [4.97, 11.1, 3.65], [4.08, 9.85, 7.28], [3.89, 1.64, 1.54], [3.13, 10.05, 1.63], [0.27, 2.22, 6.22], [3.28, 0.99, 5.91], [3.76, 5.01, 2.65], [2.01, 2.57, 8.1], [10.73, 7.74, 4.33], [4.01, 7.75, 11.5], [4.55, 3.6, 6.75], [0.95, 0.33, 0.55], [2.52, 9.52, 4.81], [1.94, 7.43, 2.55], [5.64, 8.77, 5.45], [10.92, 10.46, 5.31], [0.15, 9.8, 2.41], [2.25, 3.79, 5.04], [5.54, 7.42, 8.58], [1.15, 10.9, 7.29], [5.12, 7.92, 2.44], [7.01, 4.69, 7.39], [6.17, 0.32, 6.17], [2.43, 3.5, 10.93], [8.18, 10.33, 4.21], [1.24, 3.32, 1.81], [3.42, 6.63, 5.96], [1.89, 11.45, 3.33], [0.8, 5.65, 6.81], [4.83, 1.34, 8.58], [2.88, 10.77, 10.11], [3.74, 5.63, 8.8], [8.51, 1.38, 6.03], [10.41, 1.08, 3.6], [5.38, 2.67, 4.21], [6.01, 5.67, 4.8], [0.93, 8.8, 0.04]]}}, "density": {"method": "It's an input.", "g_per_cm3": 1.89}, "pressure": {"method": "The static pressure at that density, in r²SCAN+rVV10 by our DFT code.", "known_error": "It was within 1.5 GPa of VASP's in 19 films. It depends on the quench, and isn't a prediction of a deposited film's stress.", "gpa": -4.9}, "thermal_conductivity": {"method": "Calculated by the harmonic theory of Allen and Feldman, in r²SCAN+rVV10 without spin, by our plane-wave PAW DFT code. That relaxed the cell's atoms again at its volume, to 0.003 eV/Å, and found its force constants by perturbation theory, at 500 eV and the k-point (¼, ¼, ¼). They were interpolated to 4×4×4 wavevectors. The long-ranged forces of the Born charges are left out in this cell, where the filled and empty levels at that k-point, which may be a defect's, lie within 0.5 eV, and the levels there are smeared by 0.05 eV. A mode's diffusivity sums its couplings to the others by the heat flux, and we gave that sum's delta function a Gaussian's standard deviation of 1.8 meV, which is four spacings of the lower half of the modes. The modes have Bose–Einstein statistics, and the structure is frozen at every temperature. Anharmonicity, the long free paths of sound waves, any electrons' heat and a film's interfaces are left out.", "known_error": "It failed its check, and can read far too low. For 17 films of silicon nitride, silicon and carbon at room temperature, it gave a median 0.7 of the measured value, and 0.4 to 1.0 for eight in ten. It told them apart no better than one constant does. Hydrogenated silicon came out at a third of the measured value, and a bulk diamond-like carbon at under a tenth. Three carbon films read 0.8 to 1.5 at room temperature, and 0.4 to 0.9 at 100 K.", "cautions": ["Some of these results are doubtful; see the notes after them."], "at_300_k_w_per_m_k": 0.664, "along_x_y_and_z_at_300_k_w_per_m_k": [0.383, 0.833, 0.777], "by_temperature_w_per_m_k": {"100 K": 0.285, "150 K": 0.431, "200 K": 0.537, "250 K": 0.611, "300 K": 0.664, "400 K": 0.732, "500 K": 0.77, "600 K": 0.793}, "notes_on_the_results": {"cautions": ["In this cell, halving or doubling the Gaussian changes the value at 100 K by 16%."]}}, "run_times": ["r²SCAN+rVV10 relaxation, perturbation theory and Allen–Feldman sums in our DFT code (123 atoms): 707 s on 16 vCPUs (AMD EPYC)."]}